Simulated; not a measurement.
{"series": "Competing phases: rutile TiO₂ with 1 M for Ti and 1 interstitial Li in 8 formula units, in the lowest arrangement found, stress-free", "what_changes": "M", "about": "These values are gathered from the members' own records, and the series may have further members that aren't given here. A pair of members is compared in the methods that have both. The methods disagree on it if two put it in opposite orders, each by more than any stated margin, and it's otherwise too close to tell if one is within that margin. Signs are counted likewise. A percentage is null where the mean size is within the margin. Agreement between methods doesn't show that they're right.", "quantities": [{"quantity": "the anatase phase's energy over the rutile one's, in meV per formula unit", "methods_and_checks": ["DFT in VASP at 0 K, in small ordered cells, from structures that the learned potential PET-MAD proposed. Each functional has its own relaxations, but for HSE06, which is on the r²SCAN+rVV10 structures. Of the checks against measurements that bear on such cells, r²SCAN+rVV10 passed none and missed 1, as the members' records say. A doped cell is one arrangement in one shape of cell, either of which can decide the sign of a change. Every method here puts undoped anatase, brookite and α-PbO₂-type TiO₂ below rutile, though all three are measured to lie above it."], "members": [{"member": "Al", "r²SCAN+rVV10": -51.9, "PBEsol": -99.8, "LDA": -77.1, "HSE06": -129.6}, {"member": "Ga", "note": "As the cell repeats, its added Ga and Li atoms form endless rows of sites under 4.7 Å apart.", "r²SCAN+rVV10": -33.9, "PBEsol": -83.4, "LDA": -56.8, "HSE06": -117.4}, {"member": "In", "note": "As the cell repeats, its added In and Li atoms form endless rows of sites under 4.7 Å apart.", "r²SCAN+rVV10": 12.1, "PBEsol": -40.0, "LDA": -15.7, "HSE06": -67.4}, {"member": "La", "note": "As the cell repeats, its added La and Li atoms form endless rows of sites under 4.7 Å apart. The rutile cell is partly rebuilt, since its framework has 1 bond that the ideal phase lacks.", "r²SCAN+rVV10": -28.1, "PBEsol": -51.8, "LDA": -57.8, "HSE06": -69.3}, {"member": "Sc", "note": "As the cell repeats, its added Sc and Li atoms form endless rows of sites under 4.7 Å apart.", "r²SCAN+rVV10": -30.8, "PBEsol": -81.4, "LDA": -59.5, "HSE06": -105.3}, {"member": "Y", "note": "As the cell repeats, its added Y and Li atoms form endless rows of sites under 4.7 Å apart.", "r²SCAN+rVV10": -30.0, "PBEsol": -73.0, "LDA": -60.8, "HSE06": -100.4}], "agreement": {"margin": 1.5, "all methods": {"on_each_member's_sign": {"agree": 5, "disagree": 1}, "on_each_pair's_order": {"agree": 11, "disagree": 2, "too_close_to_tell": 2}}, "PBEsol against r²SCAN+rVV10": {"on_each_member's_sign": {"agree": 5, "disagree": 1}, "on_each_pair's_order": {"agree": 14, "disagree": 0, "too_close_to_tell": 1}, "mean_difference": -44.5, "mean_absolute_difference_as_percent_of_the_mean_size": 142.8, "mean_absolute_difference_in_changes_between_members_as_percent_of_their_mean_size": 49.2}, "LDA against r²SCAN+rVV10": {"on_each_member's_sign": {"agree": 5, "disagree": 1}, "on_each_pair's_order": {"agree": 11, "disagree": 2, "too_close_to_tell": 2}, "mean_difference": -27.5, "mean_absolute_difference_as_percent_of_the_mean_size": 88.4, "mean_absolute_difference_in_changes_between_members_as_percent_of_their_mean_size": 15.9}, "HSE06 against r²SCAN+rVV10": {"on_each_member's_sign": {"agree": 5, "disagree": 1}, "on_each_pair's_order": {"agree": 14, "disagree": 0, "too_close_to_tell": 1}, "mean_difference": -71.1, "mean_absolute_difference_as_percent_of_the_mean_size": 228.5, "mean_absolute_difference_in_changes_between_members_as_percent_of_their_mean_size": 71.6}}}]}